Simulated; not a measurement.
{"formula": "Cs3P2", "space_group": "C2/c", "property": "plasma frequency and Fermi velocity", "method": {"name": "r²SCAN+rVV10", "program": "The DFT code and BoltzTraP2 26.3.1", "known_error": "In our tests on 28 metals, its plasma frequencies missed the measured ones by 13% in the median and were mostly too high, most of all in the magnets Fe and FeSn, at 1.7 and 2.6 times the measured."}, "notes": ["BoltzTraP2 interpolated the bands from 477 irreducible k-points. The sums over the Fermi surface are at 300 K, without spin–orbit coupling. The plasma frequency is Drude's, unscreened. All electrons are taken to have one mean free path λ, which isn't calculated. Correlations that make electrons heavier are left out.", "These are the figures of the magnetic order that is given, and can change much with that order."], "caution": "The crystal's structure or ground state is in some doubt; see the notes after the results.", "structure": {"cell": {"a": 9.02, "b": 9.242, "c": 9.224, "beta": 103.93}, "sites": [["Cs", "4e", 0, 0.1717, 0.25], ["Cs", "8f", 0.2081, 0.4591, 0.977], ["P", "8f", 0.0785, 0.2053, 0.6791]], "relaxed_in": "r²SCAN+rVV10", "starting_structure": "a calculated one, made by putting other elements into a structure from the Materials Project or the Crystallography Open Database and relaxing it with the learned potential PET-OMat"}, "values": {"plasma_frequency_eV": 0.89, "rms_fermi_velocity_1e5_m_per_s": 1.78, "resistivity_times_mean_free_path_1e-16_ohm_m2": 118, "lowest_plasma_frequency_eV": 0.68, "highest_plasma_frequency_eV": 1.17, "resistivity_times_mean_free_path_along_best_axis_1e-16_ohm_m2": 75.2, "resistivity_times_mean_free_path_along_worst_axis_1e-16_ohm_m2": 181, "spin_polarisation_of_current_percent": -100}, "ground_state": {"method": "r²SCAN+rVV10", "program": "dft", "energy_above_hull_meV_per_atom": 0, "magnetic_order": "ferromagnetic", "kind_of_order_is_decided_in_this_method": false}, "notes_on_the_results": {"notes": ["The plasma frequency is 1.17 eV at 13° from c, 0.74 at 13° from the normal to the bc plane and 0.68 along b, with a root mean square of 0.89.", "The resistivity times λ is 75.2 × 10⁻¹⁶ Ω m² at 13° from c, 153 at 13° from the normal to the bc plane and 181 along b, with a harmonic mean of 118.", "The mean plasma frequency is 0.00 eV for the majority spin and 0.89 eV for the minority spin, which add in squares. In these sums the two spins have 0.00 and 0.36 states per eV and atom. With one relaxation time, the current's spin polarisation is 100%, in favour of the minority spin.", "The remaining notes are on the crystal's structure and ground state.", "DFT often gives a metal weak moments that the real one lacks, so this one's may not be real."]}, "run_times": {"this_property": ["r²SCAN+rVV10 single point with band energies, 5 runs (10 atoms, 252 k-points, spin-polarised): from 31 s (bands at 63 k-points) to 64 s (bands at 320 k-points) on 16 vCPUs (Intel Xeon), summing to 4.2 min.", "BoltzTraP2, band interpolation and Boltzmann transport, 3 runs (10 atoms, 7 bands): from 2 s (63 irreducible k-points) to 3 s (477 irreducible k-points) on 4 vCPUs (AMD EPYC), summing to 8 s.", "Together these used 67 vCPU-minutes."]}}